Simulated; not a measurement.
{"material": "amorphous SiO₂/largely crystalline HfO₂ with an oxide layer of 50% Be and 50% Mg, at 10.9×10¹⁴ cations/cm²", "family": "thinner and thicker dipole layers between amorphous silica and largely crystalline hafnia", "design": {"dopant": "Be", "codopant": "Mg", "share": 50, "cations": 12}, "added_cations_1e14_per_cm2": {"Be": 5.44, "Mg": 5.44}, "method": "Learned potentials made this structure. NEP89 quenched the two films, and PET-MAD relaxed them, and then, with every mass set to 25 u, melted the middle of the stack at 5000 K, held it at 3200 K for 4.5 ps, cooled it to 1400 K in 9 ps and then to 100 K, and relaxed it. r²SCAN at 500 eV (PAW, Γ point, dipole correction) then relaxed it for up to 12 steps, towards 0.12 eV/Å. Atoms tagged 0 stayed where the potentials put them, and those tagged 2 moved as one body. The undoped stacks' and crystalline oxides' values were calculated beforehand in the DFT code, with the same PAW files. A threshold shift is the vacuum step of a blank, which is the same stack with a layer of HfO₂, less this stack's. The blank's layer has as many cations as this one. What HSE06 adds to the blank is taken from a blank with eight. No cell was tested for whether bonds still join the silica to the hafnia.", "check_against_measurements": "At this dose the method failed its check. With La, Al and Y, mean shifts from the blank were 0.37 V off, where predicting no shift gives 0.29, though the three came out in the measured order. From the stack with no layer, which wasn't the check's zero, they were 0.20 V off. The measured values were interpolated or scaled from other doses, and the other elements and quantities are unchecked at this one. No measured shift was compared for Be. Measured with Mg alone, in other stacks: −0.2 V (Ritzenthaler et al., ICICDT 2015) and −0.5 V (Sato et al., VLSI Symposium 2008), both at unknown doses.", "limits": "There is no silicon channel, gate metal or fixed charge, and the layer was put at the interface by hand. The potentials have no explicit long-range electrostatics. PET-MAD's energies favour large dipoles more than r²SCAN's do, so it probably exaggerates differences between layers. The slab's free faces can set its gap. The melt's height is fixed by an assumed volume for each oxide, which the added thickness mostly repeats.", "note": "This is one small glass. Its step scatters from glass to glass by 0.6 to 1.2 V, depending on the layer, so only the mean of many is a prediction. A state's shares are as the DFT code divides it among the atoms, and another division would give other shares.", "zero_of_the_shifts": "The blank only adds HfO₂ to HfO₂, which should shift nothing, yet its vacuum step lies 0.41 ± 0.05 V from that of the stack with no layer, for an unknown cause. So the zero of these shifts is unsure by about that much, and those from the blank were mostly more negative than the measured ones. This layer's mean shift is negative from the blank and positive from the stack with no layer, so the calculation doesn't show which way it moves a threshold.", "threshold_shift_of_all_cells_V": {"mean": -0.399, "standard_error": 0.084, "cells": 128, "mean_from_the_stack_with_no_layer": 0.011}, "r2SCAN": {"vacuum_step_hafnia_less_silica_eV": -2.316, "slab_gap_eV": 3.6, "highest_filled_state_shares": {"O": 0.94, "Si": 0.04, "Hf": 0.0, "Be": 0.01, "Mg": 0.0}, "lowest_empty_state_shares": {"O": 0.44, "Si": 0.01, "Hf": 0.51, "Be": 0.0, "Mg": 0.04}, "threshold_shift_V": 0.962, "largest_force_left_eV_per_angstrom": 0.069, "dopants": {"Be": {"effective_coordination_number": 3.37, "oxygen_bond_angstrom": 1.62, "share_of_its_oxygens_on_Si": 0.82, "share_of_its_oxygens_on_Hf": 0.18}, "Mg": {"effective_coordination_number": 3.76, "oxygen_bond_angstrom": 2.041, "share_of_its_oxygens_on_Si": 0.79, "share_of_its_oxygens_on_Hf": 0.26}}, "Si_O_Si_bridges": 36, "oxygens_on_one_Si": 24, "O_O_bonds": 0}, "structure_from_the_learned_potentials": {"cell_angstrom": [10.5, 10.5, 28.0], "elements": "O O O O Si Si O Si Si Si Si O O Si O O O O Si O O O Si O O O Si Si O Si Si Si Si O O O O Si O O O Si O Si O O O O Si O O O O O O Si Si O Si O O O O O Si O O O O Si O O Hf O O O O O O O O O O O O O O Hf O Hf O Hf O O Hf O O O O O Hf Hf O Hf O O O O O Hf O Hf Hf Hf O Hf O Hf O Hf O O O O O O Hf Hf Hf O Hf O O O Hf Hf Hf O O O O Hf Hf O O Be O Be O O O Mg O Mg O Mg Mg O Mg Be O O Be O Mg Be O Be", "tags": "111001101011111101001001001001000101011101111011100000110100111010100101112111121122211222112212121121212222222112221212121211122212112121121112111111111111111111111111", "positions_angstrom": [[0.995, 6.319, 10.439], [2.274, 6.33, 15.188], [10.497, 6.489, 13.356], [1.158, 9.436, 7.079], [10.282, 9.322, 7.886], [3.809, 6.651, 11.93], [2.299, 2.322, 12.644], [3.871, 9.848, 6.394], [5.952, 8.311, 15.545], [7.702, 5.45, 6.345], [3.98, 0.16, 9.305], [4.631, 2.609, 11.18], [5.798, 9.617, 19.212], [4.517, 2.845, 15.329], [4.887, 9.134, 14.642], [6.031, 6.681, 15.461], [6.388, 6.367, 6.146], [8.222, 0.167, 11.468], [8.786, 3.986, 8.738], [4.925, 8.612, 6.224], [10.224, 4.64, 8.869], [4.45, 1.598, 8.715], [5.206, 7.167, 6.907], [6.98, 0.68, 13.905], [5.641, 7.363, 8.472], [8.546, 9.056, 5.306], [4.054, 10.474, 14.117], [4.771, 2.083, 7.202], [7.656, 3.997, 5.611], [1.109, 4.94, 9.652], [1.164, 9.407, 5.468], [3.706, 4.853, 7.802], [9.131, 0.048, 5.709], [4.704, 4.581, 9.109], [3.899, 6.18, 6.866], [8.224, 3.554, 10.211], [9.299, 10.493, 7.338], [7.598, 4.091, 11.625], [4.53, 0.492, 12.659], [6.151, 4.713, 11.278], [9.624, 7.906, 7.425], [9.651, 0.177, 12.276], [10.232, 9.1, 12.019], [7.298, 2.221, 14.266], [3.589, 5.121, 11.423], [0.422, 7.996, 5.06], [3.014, 0.437, 10.531], [2.445, 7.237, 12.683], [4.706, 4.142, 10.699], [3.931, 3.467, 6.97], [6.352, 2.299, 7.07], [4.395, 0.877, 6.159], [0.125, 0.099, 5.002], [2.744, 9.601, 5.209], [3.624, 3.85, 14.417], [0.913, 2.786, 11.878], [9.46, 7.758, 5.79], [5.341, 9.788, 9.775], [7.792, 2.586, 6.416], [8.871, 6.288, 5.569], [8.389, 5.331, 12.322], [8.4, 2.443, 15.424], [6.906, 7.915, 10.749], [8.246, 1.367, 5.426], [5.541, 8.152, 9.901], [8.867, 2.793, 7.627], [1.318, 3.538, 10.506], [2.251, 5.004, 8.501], [7.91, 5.144, 7.951], [1.418, 7.059, 13.992], [3.472, 9.816, 7.982], [10.304, 9.196, 9.481], [2.089, 2.407, 17.189], [0.618, 8.424, 14.447], [1.528, 9.509, 22.995], [8.214, 8.354, 13.404], [1.308, 4.32, 17.462], [8.492, 5.99, 19.356], [5.777, 6.169, 18.863], [6.77, 6.011, 22.998], [0.652, 7.796, 17.3], [6.254, 4.229, 17.371], [1.842, 7.758, 21.178], [9.585, 9.514, 22.945], [9.582, 6.018, 22.953], [8.721, 0.719, 17.33], [0.545, 2.241, 18.532], [5.623, 0.761, 22.567], [4.372, 4.268, 20.985], [8.214, 6.014, 21.476], [3.203, 7.862, 17.354], [4.596, 7.891, 18.862], [4.372, 0.761, 20.98], [7.098, 4.263, 21.182], [7.359, 5.931, 17.65], [7.097, 0.762, 21.182], [3.254, 5.899, 19.077], [4.328, 6.021, 22.943], [8.3, 7.752, 17.507], [1.412, 2.487, 15.314], [5.626, 4.262, 22.57], [4.688, 0.854, 18.888], [7.096, 7.763, 21.185], [4.713, 4.163, 18.824], [1.845, 0.761, 21.178], [9.624, 0.762, 20.992], [9.584, 2.512, 22.947], [6.771, 9.513, 22.998], [1.843, 4.265, 21.172], [2.96, 9.51, 21.462], [4.329, 9.514, 22.935], [9.834, 0.713, 18.971], [1.959, 9.466, 17.655], [0.38, 0.76, 22.573], [9.624, 4.265, 20.993], [5.622, 7.762, 22.571], [0.867, 0.0, 16.268], [0.38, 4.261, 22.574], [7.314, 9.246, 15.589], [0.378, 7.76, 22.576], [0.524, 9.592, 19.056], [1.526, 6.007, 22.996], [8.501, 9.531, 19.355], [1.527, 2.514, 22.989], [5.881, 2.548, 19.178], [6.159, 0.921, 17.348], [7.426, 2.558, 17.556], [2.963, 6.012, 21.465], [8.212, 9.513, 21.474], [4.33, 2.513, 22.934], [10.123, 4.227, 18.847], [6.771, 2.512, 22.994], [6.063, 3.077, 14.954], [3.222, 9.456, 19.375], [8.214, 2.512, 21.473], [9.797, 7.759, 18.87], [2.962, 2.514, 21.46], [3.281, 2.638, 19.268], [8.582, 2.525, 19.288], [9.625, 7.759, 20.992], [0.496, 6.063, 19.064], [1.896, 6.241, 17.497], [7.254, 9.686, 17.676], [4.372, 7.761, 20.982], [0.111, 3.825, 12.816], [7.95, 9.79, 14.193], [3.994, 3.288, 16.86], [9.787, 8.144, 13.38], [0.061, 1.389, 11.715], [4.185, 7.62, 10.676], [8.784, 4.374, 17.397], [4.31, 5.811, 14.636], [5.648, 8.453, 17.15], [10.106, 1.386, 15.391], [9.494, 0.206, 13.913], [8.595, 8.956, 10.602], [6.377, 0.876, 11.972], [2.527, 10.06, 14.181], [0.998, 8.19, 10.75], [9.913, 5.176, 12.785], [7.455, 2.834, 12.699], [3.149, 0.668, 17.537], [3.551, 1.467, 11.697], [5.014, 6.645, 13.002], [7.016, 6.968, 12.569], [1.251, 9.773, 14.885], [4.185, 1.291, 15.119], [2.295, 2.948, 14.091]]}, "structure_after_r2SCAN": {"cell_angstrom": [10.5, 10.5, 28.0], "elements": "O O O O Si Si O Si Si Si Si O O Si O O O O Si O O O Si O O O Si Si O Si Si Si Si O O O O Si O O O Si O Si O O O O Si O O O O O O Si Si O Si O O O O O Si O O O O Si O O Hf O O O O O O O O O O O O O O Hf O Hf O Hf O O Hf O O O O O Hf Hf O Hf O O O O O Hf O Hf Hf Hf O Hf O Hf O Hf O O O O O O Hf Hf Hf O Hf O O O Hf Hf Hf O O O O Hf Hf O O Be O Be O O O Mg O Mg O Mg Mg O Mg Be O O Be O Mg Be O Be", "tags": "111001101011111101001001001001000101011101111011100000110100111010100101112111121122211222112212121121212222222112221212121211122212112121121112111111111111111111111111", "positions_angstrom": [[1.004, 6.34, 10.444], [2.432, 6.459, 15.115], [10.61, 6.541, 13.331], [1.158, 9.436, 7.079], [10.282, 9.322, 7.886], [3.897, 6.735, 11.88], [2.407, 2.38, 12.578], [3.871, 9.848, 6.394], [6.177, 8.493, 15.413], [7.702, 5.45, 6.345], [4.009, 0.157, 9.286], [4.715, 2.69, 11.129], [6.086, 9.849, 19.054], [4.687, 2.991, 15.16], [5.094, 9.28, 14.516], [6.258, 6.859, 15.358], [6.388, 6.367, 6.146], [8.351, 0.209, 11.408], [8.786, 3.986, 8.738], [4.925, 8.612, 6.224], [10.211, 4.656, 8.905], [4.45, 1.598, 8.715], [5.206, 7.167, 6.907], [7.127, 0.798, 13.803], [5.641, 7.363, 8.472], [8.546, 9.056, 5.306], [4.211, 10.589, 14.004], [4.771, 2.083, 7.202], [7.656, 3.997, 5.611], [1.115, 4.971, 9.638], [1.164, 9.407, 5.468], [3.706, 4.853, 7.802], [9.131, 0.048, 5.709], [4.739, 4.628, 9.081], [3.899, 6.18, 6.866], [8.215, 3.541, 10.183], [9.299, 10.493, 7.338], [7.667, 4.191, 11.562], [4.675, 0.58, 12.545], [6.218, 4.818, 11.243], [9.624, 7.906, 7.425], [9.793, 0.232, 12.184], [10.386, 9.166, 11.975], [7.449, 2.334, 14.148], [3.667, 5.205, 11.398], [0.422, 7.996, 5.06], [3.064, 0.442, 10.528], [2.529, 7.327, 12.61], [4.774, 4.223, 10.667], [3.931, 3.467, 6.97], [6.352, 2.299, 7.07], [4.395, 0.877, 6.159], [0.125, 0.099, 5.002], [2.744, 9.601, 5.209], [3.774, 3.985, 14.258], [1.014, 2.836, 11.826], [9.46, 7.758, 5.79], [5.407, 9.829, 9.71], [7.792, 2.586, 6.416], [8.871, 6.288, 5.569], [8.502, 5.415, 12.232], [8.57, 2.609, 15.274], [6.96, 7.962, 10.705], [8.246, 1.367, 5.426], [5.597, 8.203, 9.858], [8.867, 2.793, 7.627], [1.4, 3.573, 10.456], [2.251, 5.004, 8.501], [7.91, 5.144, 7.951], [1.528, 7.146, 13.924], [3.472, 9.816, 7.982], [10.348, 9.201, 9.473], [2.322, 2.654, 17.049], [0.747, 8.517, 14.367], [1.841, 9.753, 22.816], [8.346, 8.438, 13.292], [1.553, 4.549, 17.331], [8.777, 6.201, 19.165], [6.064, 6.403, 18.679], [7.083, 6.255, 22.818], [0.903, 8.01, 17.15], [6.515, 4.452, 17.193], [2.155, 8.003, 20.999], [9.899, 9.758, 22.766], [9.895, 6.262, 22.773], [8.978, 0.941, 17.157], [0.809, 2.472, 18.396], [5.936, 1.005, 22.387], [4.686, 4.512, 20.806], [8.528, 6.258, 21.296], [3.457, 8.071, 17.185], [4.863, 8.108, 18.688], [4.686, 1.005, 20.801], [7.411, 4.507, 21.003], [7.622, 6.153, 17.444], [7.41, 1.006, 21.002], [3.546, 6.139, 18.929], [4.642, 6.265, 22.764], [8.555, 7.979, 17.343], [1.574, 2.66, 15.215], [5.94, 4.507, 22.39], [4.947, 1.068, 18.704], [7.41, 8.007, 21.005], [4.997, 4.39, 18.651], [2.159, 1.005, 20.999], [9.938, 1.006, 20.812], [9.897, 2.756, 22.767], [7.084, 9.757, 22.818], [2.156, 4.509, 20.993], [3.274, 9.754, 21.282], [4.642, 9.758, 22.756], [10.107, 0.936, 18.79], [2.218, 9.684, 17.477], [0.693, 1.005, 22.394], [9.937, 4.509, 20.814], [5.935, 8.006, 22.391], [1.048, 0.146, 16.124], [0.694, 4.506, 22.394], [7.538, 9.419, 15.453], [0.691, 8.004, 22.397], [0.808, 9.827, 18.896], [1.84, 6.251, 22.817], [8.781, 9.766, 19.181], [1.84, 2.758, 22.81], [6.152, 2.772, 18.995], [6.4, 1.139, 17.17], [7.671, 2.782, 17.381], [3.276, 6.256, 21.285], [8.526, 9.757, 21.295], [4.643, 2.757, 22.755], [10.369, 4.468, 18.668], [7.084, 2.756, 22.814], [6.23, 3.222, 14.815], [3.518, 9.691, 19.192], [8.528, 2.756, 21.293], [10.06, 7.989, 18.69], [3.275, 2.758, 21.28], [3.568, 2.876, 19.11], [8.851, 2.755, 19.11], [9.938, 8.003, 20.812], [0.765, 6.296, 18.922], [2.145, 6.462, 17.37], [7.511, 9.911, 17.511], [4.685, 8.005, 20.803], [0.21, 3.879, 12.762], [8.14, 9.923, 14.054], [4.231, 3.506, 16.691], [9.918, 8.219, 13.302], [0.183, 1.444, 11.62], [4.228, 7.713, 10.634], [9.05, 4.599, 17.197], [4.472, 5.953, 14.578], [5.878, 8.69, 17.005], [10.272, 1.523, 15.277], [9.642, 0.295, 13.824], [8.668, 8.963, 10.586], [6.518, 0.979, 11.866], [2.701, 10.128, 14.114], [1.111, 8.229, 10.691], [10.025, 5.243, 12.713], [7.576, 2.925, 12.602], [3.361, 0.906, 17.398], [3.653, 1.524, 11.614], [5.115, 6.76, 12.938], [7.114, 7.042, 12.507], [1.385, 9.877, 14.757], [4.333, 1.441, 14.976], [2.443, 3.083, 13.973]]}, "run_times": ["melt and quench of 2 cells with the learned potential PET-MAD, 64 runs (168 atoms): 2,767 to 6,503 s each on 4 vCPUs (AMD EPYC, Intel Xeon).", "r²SCAN relaxation, 128 runs (168 atoms): 121 to 727 s each on 16 vCPUs (AMD EPYC, Intel Xeon).", "HSE06 single point, 4 runs (168 atoms): 395 to 955 s each on 16 vCPUs (AMD EPYC, Intel Xeon)."]}